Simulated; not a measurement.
{"formula": "Na2MnCr2O6", "space_group": "C2/m", "property": "Bader charges", "method": {"name": "r²SCAN+U (U = 1.7 eV on Mn and 1 eV on Cr), with Bader's analysis of the density", "program": "our DFT code", "known_error": "In our tests on over 100 crystals, our DFT code's and VASP's mean charges of an element differed by 0.01 e in the median, and by about 0.3 e at most, in perchlorates, where our DFT code's match a calculation with all the electrons."}, "notes": ["A Bader charge is not an oxidation state: in a salt it's usually smaller, and in an alloy it also counts how the atoms share the space.", "Our own script averages the atoms' charges, and gives any maximum of the density on a bond between two like atoms of a non-metal or metalloid to those atoms.", "The remaining notes are on the crystal's structure and ground state.", "In our tests on oxides, the gap in r²SCAN with a U missed measured ones by 0.5 eV on average, and was about as often too wide as too narrow.", "r²SCAN+U can choose the wrong magnetic order, or give one to a crystal that really has none."], "caution": "The crystal's structure or ground state is in some doubt; see the notes after the results.", "structure": {"cell": {"a": 5.064, "b": 8.713, "c": 5.681, "beta": 107.28}, "sites": [["Na", "4g", 0, 0.1682, 0], ["Mn", "2c", 0, 0, 0.5], ["Cr", "4h", 0, 0.3351, 0.5], ["O", "4i", 0.2542, 0, 0.3103], ["O", "8j", 0.2225, 0.1631, 0.6884]], "relaxed_in": "r²SCAN+U (U = 1.7 eV on Mn and 1 eV on Cr)", "starting_structure": "a calculated one from the Alexandria database"}, "values": {"mean_charges_e": {"Na": 0.88, "Mn": 1.97, "Cr": 1.83, "O": -1.23}, "mean_basin_volumes_Å3": {"Na": 8.0, "Mn": 6.7, "Cr": 7.7, "O": 13.5}}, "ground_state": {"method": "r²SCAN+U", "program": "our DFT code", "energy_above_hull_meV_per_atom": 0, "magnetic_order": "ferrimagnetic", "kind_of_order_is_decided_in_this_method": false}, "notes_on_the_results": {"notes": ["The remaining notes are on the crystal's structure and ground state.", "The magnetic order is undecided, since the lowest states are too close to rank with confidence.", "The gap depends on the order: in r²SCAN+U and on the same k-points, another state, with opposed spins and no net moment, has a gap that is 0.11 eV wider.", "A non-collinear magnetic order, of which none was calculated, is likely to be lower."]}, "run_times": {"this_property": ["Our DFT code, r²SCAN+U single point with Bader charges (11 atoms, 384 k-points, spin-polarised): 62 s on 16 vCPUs (Intel Xeon)."]}}